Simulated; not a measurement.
{"formula": "Cs4Au3", "space_group": "I-43d", "property": "Mössbauer parameters", "of": {"nucleus": "197Au"}, "method": {"name": "r²SCAN", "program": "dft", "known_error": "Those of linear gold(I) were 11 to 38% too small, and those of square-planar gold(III) up to 1.9 mm/s off, most of all where the measured one is near zero."}, "notes": ["Spin–orbit coupling is left out, which can move the gradients at and beside Au. In our tests it moved some heavy elements' by next to nothing, and Bi's in Bi₂Se₃ by over half.", "The line was fitted to shifts from −1.47 to +2.45 mm/s, so one outside that range may be further off."], "values": {"sites": {"Au": {"isomer_shift_mm_per_s": null, "quadrupole_splitting_mm_per_s": -0.08, "Vzz_1e21_V_per_m2": -0.77, "asymmetry": 0, "Vzz_axis": "along ⟨100⟩"}}}, "structure": {"cell": {"a": 10.806}, "sites": [["Cs", "16c", 0.0731, 0.0731, 0.0731], ["Au", "12a", 0.375, 0, 0.25]], "relaxed_in": "r²SCAN", "starting_structure": "a calculated one from the Alexandria database"}, "ground_state": {"method": "r²SCAN", "program": "dft", "energy_above_hull_meV_per_atom": 14, "magnetic_order": "none"}, "notes_on_the_results": {"notes": ["The parameters are for atoms at rest. Velocities are for the γ ray of 77.3 keV. The splitting has the sign of eQVzz, for the ground level's tabulated quadrupole moment Q of +547 mb (Stone, IAEA, INDC(NDS)-0833, 2021).", "At Au the isomer shift comes out as +8.04 mm/s.", "By Löwdin's projections in the DFT code, Au's d orbitals hold 9.82 electrons, and dxy + dx²−y² − (dxz + dyz)/2 − dz² is −0.01, with z along the axis of Vzz. These counts move charge from anions to cations, so they compare only between sites with like neighbours, and to about 0.03 electron. A positive imbalance makes Vzz more positive, but uneven p orbitals, which aren't counted, often outweigh it.", "The isomer shift is against a source in Pt, from the density at the nucleus by a straight line that is fitted to the measured shifts of 12 sites. It misses those by nearly a fifth of their range, so the shift isn't given as a value."]}, "run_times": {"this_property": ["r²SCAN single point with electric field gradients (14 atoms, 7×7×7 k-mesh): 56 s on 4 vCPUs (Intel Xeon).", "r²SCAN single point with electric field gradients on a coarser k-mesh as a check (14 atoms, 6×6×6 k-mesh): 74 s on 4 vCPUs (Intel Xeon).", "r²SCAN single point (14 atoms, 6×6×6 k-mesh): 1.9 min on 4 vCPUs (Intel Xeon).", "Together these used 16 vCPU-minutes."]}}